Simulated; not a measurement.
{"formula": "Li2SrGeS4", "space_group": "I-42m", "property": "point defect", "of": {"defect": "Sb on Ge's site"}, "method": {"name": "HSE06 supercell at one k-point, with the atoms held where r²SCAN left them after a search in PBEsol, and corrected for its size", "program": "VASP 6.6.1, with our DFT code for the band gap and the permittivities, and pydefect 0.10.1 for the correction"}, "notes": ["Charges from +1 to −1 were calculated, in a supercell of 48 atoms whose images lie 10.2 Å apart. There, at one mean-value k-point, away from Γ, VASP relaxed eleven defect structures with PBEsol, and then, with r²SCAN, the best at each charge that the defect held. A relaxation stops, often at its first step in the second functional, once it is predicted to gain under 4 meV more in the first or 8 meV in the second, and that gain is counted. One that runs out of steps may have up to 50 meV left. The size correction (after Kumagai and Oba) uses a static permittivity of 8.7 to 9.9 by axis.", "Only the nearest neighbours are listed, so longer bonds may be left out.", "The remaining notes are on the crystal's structure and ground state.", "The gap in r²SCAN is typically 20 to 30% too narrow, by our tests."], "caution": "Some of these results are doubtful; see the notes after them.", "values": {"host_band_gap_eV": 3.25, "stable_charges": [1, 0, -1], "transition_levels": [{"charges": "+1/0", "above_valence_band_eV": 2.28, "below_conduction_band_eV": 0.97}, {"charges": "0/-1", "above_valence_band_eV": 2.58, "below_conduction_band_eV": 0.66}]}, "structure": {"cell": {"a": 6.56, "c": 7.822}, "sites": [["Li", "4d", 0, 0.5, 0.25], ["Sr", "2a", 0, 0, 0], ["Ge", "2b", 0, 0, 0.5], ["S", "8i", 0.1959, 0.1959, 0.3379]], "relaxed_in": "r²SCAN", "starting_structure": "a measured one from the Crystallography Open Database"}, "ground_state": {"method": "r²SCAN", "program": "our DFT code", "energy_above_hull_meV_per_atom": 0, "magnetic_order": "none"}, "notes_on_the_results": {"notes": ["VASP then ran HSE06 on three of the defect's structures and on the perfect cell, with the atoms held. Those are the states that were stable in r²SCAN or might become so, and the hybrid hasn't tested any other charge. The valence-band top is the perfect cell's highest level, moved by r²SCAN's step from its k-point to the true top, and the gap of 3.2 eV is HSE06's by our DFT code.", "As the Fermi level rises through the gap, the defect's charge goes from +1 to 0, then −1. (+1/0) lies 2.28 eV above the valence-band top and 0.97 eV below the conduction-band bottom. (0/−1) lies 2.58 eV above the valence-band top and 0.66 eV below the conduction-band bottom.", "Counting from the valence-band top, the study from r²SCAN's energies, in the same gap, has (+1/0) at 2.13 eV; (0/−1) at 2.53 eV.", "At a charge of +1, it has 4 S at 2.34 Å, where Ge had 4 S at 2.22 Å. At a charge of 0, with one unpaired electron and 92% of the atoms' spin on one Sb and four S, it has 4 S at 2.45 Å, where Ge had 4 S at 2.22 Å. At a charge of −1, it has 4 S at 2.54 to 2.57 Å, where Ge had 4 S at 2.22 Å.", "HSE06 often makes so wide a gap too narrow, by a few tenths of an eV or, in the widest, by over 2 eV, so levels may lie further from one edge or both than is given, and one just inside the true gap may be missed."], "on_the_method": {"known_error": "Twenty donors' levels were 0.13 eV from measured ones on average, but the eight deeper than 0.1 eV were 0.3 off and the worst 1.2."}}, "run_times": {"this_property": ["Our DFT code, r²SCAN single point (8 atoms, 75 k-points): 6 s on 4 vCPUs (Intel Xeon).", "Our DFT code, HSE06 single point with band energies (8 atoms, 75 k-points, bands at 3 k-points): 24 s on 16 vCPUs (AMD EPYC).", "Our DFT code, r²SCAN single point with band energies (8 atoms, 5×5×5 k-mesh, bands at 4 k-points): 5 s on 4 vCPUs (Intel Xeon).", "Our DFT code, r²SCAN DFPT Γ-point phonons, permittivity and Born charges with their ground state (8 atoms, 5×5×5 k-mesh, further k-points of its own for the field's response): 18 s on 16 vCPUs (AMD EPYC).", "pydefect, finite-size charge corrections, 12 runs: 1 to 3 s each on 4 vCPUs (AMD EPYC), summing to 23 s.", "Its runs, timed or not, include those on the perfect crystal, and the semilocal search for the defect's structures."]}}